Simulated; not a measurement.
{"formula": "NaMo2O2Cl6", "space_group": "C2/m", "property": "band gap", "method": {"name": "HSE06, without phonons or spin–orbit coupling", "program": "dft", "known_error": "In our tests HSE06 left no gap in two magnets that are measured to have one of about 1 eV or more."}, "notes": ["The calculation keeps the crystal's symmetry, so it could miss a gap that needs orbitals or charges to order, or atoms to pair.", "Spin–orbit coupling, which is left out, can open a gap in a partly filled 4d or 5d shell.", "An atomic sphere holds only a third to three quarters of a 4d or 5d ion's spin.", "The remaining notes are on the crystal's structure and ground state.", "The crystal's structure is within 0.1 Å of space group Immm.", "r²SCAN+U+rVV10 can choose the wrong magnetic order, or give one to a crystal that really has none."], "caution": "The crystal's structure or ground state is in some doubt; see the notes after the results.", "structure": {"cell": {"a": 15.716, "b": 3.751, "c": 10.499, "beta": 131.41}, "sites": [["Na", "2a", 0, 0, 0], ["Mo", "4i", 0.4988, 0, 0.6748], ["O", "4i", 0.0008, 0, 0.3297], ["Cl", "4i", 0.3578, 0, 0.6943], ["Cl", "4i", 0.358, 0, 0.3575], ["Cl", "4i", 0.3626, 0, 0.0245]], "relaxed_in": "r²SCAN+U+rVV10 (U = 2.7 eV on Mo)", "starting_structure": "a calculated one, made by putting other elements into a structure from the Materials Project or the Crystallography Open Database and relaxing it with the learned potential PET-OMat"}, "values": {"band_gap_eV": 0.0, "sizes_of_the_largest_moments_within_atomic_spheres_μB": {"Mo": 0.77, "O": 0.13}}, "ground_state": {"method": "r²SCAN+U+rVV10", "program": "dft", "energy_above_hull_meV_per_atom": 24, "band_gap_eV": 0.0, "magnetic_order": "antiferromagnetic"}, "notes_on_the_results": {"notes": ["The remaining notes are on the crystal's structure and ground state.", "The ground state's Fermi level lies about 0.6 eV above a gap of about 0.4 eV, with 2 electrons between them for every 22 atoms.", "A U works against bonds between atoms of Mo or W, and favours moments in their place. In this crystal, atoms of Mo or W have moments, and their polyhedra share edges or faces. Not all such neighbours really bond. But if these do, their moments, their couplings and the gap may be false, and a form with shorter bonds may be more stable. An oxide may also seem much more stable than it is: of 36 with such moments, the U lowered the energy above the hull in 28, and by over 100 meV per atom in 11.", "The crystal comes out as a metal with its U, which suits insulators: a U favours moments, and an order of charges or orbitals that would open a gap can be missed."]}, "run_times": {"this_property": ["HSE06 single point with band energies, 2 runs (22 atoms, 40 k-points, bands at 8 k-points, spin-polarised): 79 s to 1.8 min each on 32 vCPUs (Intel Xeon).", "PBEsol+U single point, 3 runs (22 atoms, 12 k-points, spin-polarised): 11 to 12 s each on 4 vCPUs (Intel Xeon), summing to 35 s.", "PBEsol+U search for the lowest filling of the orbitals (22 atoms, 12 k-points, spin-polarised, light settings): 2.9 min on 4 vCPUs (Intel Xeon).", "Together these used 1.9 vCPU-hours."]}}